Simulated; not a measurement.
{"formula": "C6H12N2O3", "space_group": "P-1", "property": "electric field gradients and quadrupole couplings", "method": {"name": "r²SCAN+rVV10", "program": "dft", "known_error": "In our tests on 74 crystals, 83 quadrupole couplings of various elements lay typically 10% from the measured ones, and within 25% four times in five, though small ones can be far off."}, "notes": ["The gradients are for atoms at rest. Vzz is the tensor's principal value of largest size. A coupling is the size of eQVzz/h, for the isotope's tabulated quadrupole moment Q (Stone, IAEA, INDC(NDS)-0833, 2021). A site's number counts its element's sites in the structure's order.", "Our tests had no ²H, and no ¹⁴N in a molecule. Where water or a CH₃, NH₃ or NH₄ group turns, a measured coupling is an average, and can be far smaller.", "The remaining notes are on the crystal's structure and ground state.", "In a crystal of molecules, the gap in r²SCAN+rVV10 was typically 35 to 45% narrower than by G₀W₀ in our tests."], "caution": "Some of these results are doubtful; see the notes after them.", "values": {"sites": {"C1": {"Vzz_1e21_V_per_m2": 1.19, "asymmetry": 0.92}, "C2": {"Vzz_1e21_V_per_m2": 0.86, "asymmetry": 0.95}, "C3": {"Vzz_1e21_V_per_m2": 3.15, "asymmetry": 0.24}, "C4": {"Vzz_1e21_V_per_m2": 3.66, "asymmetry": 0.51}, "C5": {"Vzz_1e21_V_per_m2": 3.94, "asymmetry": 0.3}, "C6": {"Vzz_1e21_V_per_m2": 2.75, "asymmetry": 0.52}, "H1": {"Vzz_1e21_V_per_m2": 2.82, "asymmetry": 0.03, "isotope": "2H", "quadrupole_coupling_size_MHz": 0.195, "highest_NQR_line_MHz": 0.147}, "H2": {"Vzz_1e21_V_per_m2": 3.08, "asymmetry": 0.16, "isotope": "2H", "quadrupole_coupling_size_MHz": 0.213, "highest_NQR_line_MHz": 0.168}, "H3": {"Vzz_1e21_V_per_m2": 2.68, "asymmetry": 0.06, "isotope": "2H", "quadrupole_coupling_size_MHz": 0.185, "highest_NQR_line_MHz": 0.142}, "H4": {"Vzz_1e21_V_per_m2": 2.82, "asymmetry": 0.03, "isotope": "2H", "quadrupole_coupling_size_MHz": 0.195, "highest_NQR_line_MHz": 0.148}, "H5": {"Vzz_1e21_V_per_m2": 2.75, "asymmetry": 0.03, "isotope": "2H", "quadrupole_coupling_size_MHz": 0.19, "highest_NQR_line_MHz": 0.144}, "H6": {"Vzz_1e21_V_per_m2": 2.88, "asymmetry": 0.19, "isotope": "2H", "quadrupole_coupling_size_MHz": 0.199, "highest_NQR_line_MHz": 0.159}, "H7": {"Vzz_1e21_V_per_m2": 2.67, "asymmetry": 0.02, "isotope": "2H", "quadrupole_coupling_size_MHz": 0.185, "highest_NQR_line_MHz": 0.14}, "H8": {"Vzz_1e21_V_per_m2": 2.69, "asymmetry": 0.05, "isotope": "2H", "quadrupole_coupling_size_MHz": 0.186, "highest_NQR_line_MHz": 0.142}, "H9": {"Vzz_1e21_V_per_m2": 3.65, "asymmetry": 0.11, "isotope": "2H", "quadrupole_coupling_size_MHz": 0.252, "highest_NQR_line_MHz": 0.196}, "H10": {"Vzz_1e21_V_per_m2": 2.66, "asymmetry": 0.08, "isotope": "2H", "quadrupole_coupling_size_MHz": 0.184, "highest_NQR_line_MHz": 0.142}, "H11": {"Vzz_1e21_V_per_m2": 3.32, "asymmetry": 0.14, "isotope": "2H", "quadrupole_coupling_size_MHz": 0.229, "highest_NQR_line_MHz": 0.18}, "H12": {"Vzz_1e21_V_per_m2": 2.54, "asymmetry": 0.07, "isotope": "2H", "quadrupole_coupling_size_MHz": 0.176, "highest_NQR_line_MHz": 0.135}, "O1": {"Vzz_1e21_V_per_m2": -13.5, "asymmetry": 0.53, "isotope": "17O", "quadrupole_coupling_size_MHz": 8.38, "highest_NQR_line_MHz": 2.4}, "O2": {"Vzz_1e21_V_per_m2": -13.0, "asymmetry": 0.81, "isotope": "17O", "quadrupole_coupling_size_MHz": 8.03, "highest_NQR_line_MHz": 2.19}, "O3": {"Vzz_1e21_V_per_m2": -12.9, "asymmetry": 0.57, "isotope": "17O", "quadrupole_coupling_size_MHz": 7.99, "highest_NQR_line_MHz": 2.27}, "N1": {"Vzz_1e21_V_per_m2": -5.79, "asymmetry": 0.38, "Vzz_axis": "at 84° to the line to its nearest atom, an H", "isotope": "14N", "quadrupole_coupling_size_MHz": 2.86, "highest_NQR_line_MHz": 2.42}, "N2": {"Vzz_1e21_V_per_m2": -8.02, "asymmetry": 0.16, "Vzz_axis": "at 85° to its shortest bond (to C)", "isotope": "14N", "quadrupole_coupling_size_MHz": 3.96, "highest_NQR_line_MHz": 3.13}}}, "structure": {"cell": {"a": 6.855, "b": 7.277, "c": 8.873, "alpha": 98.18, "beta": 104, "gamma": 116.31}, "sites": [["C", "2i", 0.0436, 0.3199, 0.1518], ["C", "2i", 0.1487, 0.3376, 0.0163], ["C", "2i", 0.1658, 0.2344, 0.268], ["C", "2i", 0.2915, 0.2288, 0.0437], ["C", "2i", 0.3324, 0.7383, 0.6313], ["C", "2i", 0.4321, 0.0854, 0.249], ["H", "2i", 0.0205, 0.2617, 0.8941], ["H", "2i", 0.0363, 0.6898, 0.4749], ["H", "2i", 0.0439, 0.0972, 0.2969], ["H", "2i", 0.0733, 0.474, 0.2162], ["H", "2i", 0.1428, 0.7902, 0.8967], ["H", "2i", 0.2566, 0.9633, 0.5655], ["H", "2i", 0.2645, 0.5026, 0.0217], ["H", "2i", 0.2889, 0.3577, 0.3814], ["H", "2i", 0.3673, 0.365, 0.6485], ["H", "2i", 0.3457, 0.9683, 0.3091], ["H", "2i", 0.396, 0.2423, 0.7726], ["H", "2i", 0.4633, 0.0039, 0.1517], ["O", "2i", 0.2665, 0.5472, 0.6226], ["O", "2i", 0.4001, 0.2503, 0.6637], ["O", "2i", 0.3983, 0.1978, 0.9579], ["N", "2i", 0.2035, 0.8034, 0.5424], ["N", "2i", 0.2884, 0.1686, 0.1797]], "relaxed_in": "r²SCAN+rVV10", "starting_structure": "a measured one from the Crystallography Open Database"}, "ground_state": {"method": "r²SCAN+rVV10", "program": "dft", "energy_above_hull_meV_per_atom": 101, "magnetic_order": "none"}, "notes_on_the_results": {"notes": ["By Löwdin's projections, N1's p orbital along the axis of Vzz holds 1.62 electrons, and the two across it 1.30 each on average; N2's p orbital along the axis of Vzz holds 1.56 electrons, and the two across it 1.18 each on average. These counts move charge from anions to cations, so they compare only between sites with like neighbours, and to about 0.03 electron. In our tests such counts followed large changes of a gradient, but not always those of about 10%.", "Where the asymmetry is near 1, Vzz's sign and axis say little.", "The remaining notes are on the crystal's structure and ground state.", "Its volume ends 6% smaller than in the measured structure from which it began. The calculation leaves out thermal and zero-point expansion."]}, "run_times": {"this_property": ["r²SCAN+rVV10 single point with electric field gradients (46 atoms, 120 k-points): 38 s on 16 vCPUs (Intel Xeon).", "r²SCAN+rVV10 single point (46 atoms, 120 k-points): 16 s on 16 vCPUs (AMD EPYC).", "Together these used 14 vCPU-minutes."]}}